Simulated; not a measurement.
{"material": "amorphous SiO₂/largely crystalline HfO₂ with an oxide layer of 75% P and 25% Ba", "family": "dipole layers between amorphous silica and largely crystalline hafnia", "design": {"dopant": "P", "codopant": "Ba", "share": 25}, "added_cations_1e14_per_cm2": {"Ba": 1.81, "P": 5.44}, "method": "Learned potentials made this structure. NEP89 quenched the two films, and PET-MAD relaxed them, and then, with every mass set to 25 u, melted the middle of the stack at 5000 K, held it at 3200 K for 4.5 ps, cooled it to 1400 K in 9 ps and then to 100 K, and relaxed it. r²SCAN at 500 eV (PAW, Γ point, dipole correction) then relaxed it for up to 12 steps, towards 0.12 eV/Å. Atoms tagged 0 stayed where the potentials put them, and those tagged 2 moved as one body. The undoped stacks' and crystalline oxides' values were calculated beforehand in the DFT code, with the same PAW files. A threshold shift is the vacuum step of a blank, which is the same stack with a layer of HfO₂, less this stack's. In trials with P alone, no chain of bonds joined the silica to the hafnia in 3 of 16 cells. The shift of such a cell is that of two separate faces with the oxide between them, and not of a bonded gate stack.", "check_against_measurements": "This method missed its check: for six elements, differences between mean shifts were 0.32 V off, where 0.25 was allowed and predicting no change gives 0.44. That supports a large change's direction, and not its size. The other quantities are unchecked. No measured shift was compared for Ba. No measured shift was compared for P.", "limits": "There is no silicon channel, gate metal or fixed charge, and the layer was put at the interface by hand. The potentials have no explicit long-range electrostatics. PET-MAD's energies favour large dipoles more than r²SCAN's do, so it probably exaggerates differences between layers. The slab's free faces can set its gap. The melt's height is fixed by an assumed volume for each oxide, which the added thickness mostly repeats.", "note": "This is one small glass. Its step scatters from glass to glass by 0.6 to 1.2 V, depending on the layer, so only the mean of many is a prediction. A state's shares are as the DFT code divides it among the atoms, and another division would give other shares.", "zero_of_the_shifts": "The blank only adds HfO₂ to HfO₂, which should shift nothing, yet its vacuum step lies 0.26 ± 0.05 V from that of the stack with no layer, for an unknown cause. So the zero of these shifts is unsure by about that much, and those from the blank were mostly more negative than the measured ones.", "threshold_shift_of_all_cells_V": {"mean": -0.817, "standard_error": 0.097, "cells": 127, "mean_from_the_stack_with_no_layer": -0.553}, "r2SCAN": {"vacuum_step_hafnia_less_silica_eV": -0.215, "slab_gap_eV": 4.296, "highest_filled_state_shares": {"O": 0.96, "Si": 0.0, "Hf": 0.04, "P": 0.0, "Ba": 0.0}, "lowest_empty_state_shares": {"O": 0.75, "Si": 0.2, "Hf": 0.01, "P": 0.01, "Ba": 0.04}, "threshold_shift_V": -1.729, "largest_force_left_eV_per_angstrom": 0.094, "dopants": {"Ba": {"effective_coordination_number": 5.88, "oxygen_bond_angstrom": 2.754, "share_of_its_oxygens_on_Si": 0.38, "share_of_its_oxygens_on_Hf": 0.46}, "P": {"effective_coordination_number": 3.93, "oxygen_bond_angstrom": 1.535, "share_of_its_oxygens_on_Si": 0.09, "share_of_its_oxygens_on_Hf": 0.74}}, "Si_O_Si_bridges": 46, "oxygens_on_one_Si": 4, "O_O_bonds": 0}, "structure_from_the_learned_potentials": {"cell_angstrom": [10.5, 10.5, 30.0], "elements": "O O O O O Si Si O Si Si Si Si O O O O O O Si O O O Si O Si Si O Si Si O O O O O O Si O O O O Si O O O O Si Si Si O O O Si Si Si O O O O O O O Si O O O Si O O Si Si O O Hf Hf O Hf Hf O Hf O O O O O Hf O O O O Hf O O Hf Hf Hf Hf Hf O Hf O O Hf Hf O O O O O O O O Hf O O Hf O Hf O O O O O Hf O O Hf O O O O O Hf O O O O Hf O Hf O O O Hf O P O Ba O P O O O P O O P O O P O Ba O O O O O O O P", "tags": "1110001010101101001111000100110001011100111010110101001111011100011100002121211222111211111221211111222121112222222222212111111221222111211212221111111111111111111111111", "positions_angstrom": [[7.591, 0.689, 9.73], [1.25, 7.928, 9.501], [9.722, 0.549, 14.342], [3.056, 2.138, 5.156], [9.836, 2.84, 7.449], [6.588, 8.017, 8.406], [9.301, 8.194, 11.335], [6.633, 6.939, 7.202], [2.791, 8.236, 9.185], [5.746, 5.693, 6.714], [6.224, 3.766, 11.222], [9.728, 3.36, 5.895], [9.368, 9.384, 10.242], [3.67, 1.816, 12.96], [7.892, 8.933, 8.251], [2.872, 0.641, 10.868], [4.562, 0.267, 6.324], [6.863, 2.815, 7.389], [6.584, 6.862, 11.321], [1.783, 3.036, 11.039], [7.482, 2.764, 11.467], [6.351, 7.408, 9.846], [1.737, 2.535, 5.99], [1.404, 1.349, 7.066], [3.181, 6.99, 6.569], [0.667, 6.435, 9.798], [0.522, 5.616, 8.398], [4.098, 9.515, 7.19], [9.785, 0.152, 12.793], [4.351, 9.734, 12.618], [2.936, 9.624, 8.342], [5.341, 8.984, 8.079], [10.031, 4.957, 6.02], [0.445, 0.915, 12.005], [1.696, 6.51, 6.168], [1.457, 1.493, 10.878], [3.596, 8.207, 10.586], [2.892, 7.775, 13.175], [3.284, 7.019, 8.204], [5.412, 4.876, 8.075], [4.126, 0.685, 11.92], [0.622, 1.397, 9.515], [6.791, 5.281, 11.188], [1.871, 3.975, 6.758], [5.295, 3.743, 12.557], [6.883, 3.196, 5.794], [1.452, 4.401, 11.883], [3.879, 3.391, 13.266], [3.531, 8.483, 6.067], [2.827, 4.488, 12.78], [0.426, 2.668, 5.034], [4.041, 8.233, 12.117], [5.512, 3.273, 8.189], [0.095, 1.511, 8.022], [9.82, 6.828, 10.645], [7.828, 7.732, 11.929], [1.622, 5.613, 10.785], [9.934, 8.996, 12.622], [6.562, 4.777, 5.665], [5.645, 0.923, 11.396], [8.202, 0.408, 12.294], [8.596, 10.123, 9.036], [9.449, 0.382, 7.924], [4.343, 6.039, 5.989], [8.344, 2.953, 5.187], [7.237, 1.178, 11.224], [5.545, 3.178, 9.834], [5.345, 7.279, 12.298], [0.892, 5.282, 6.86], [4.426, 1.811, 5.947], [4.299, 2.592, 7.37], [5.72, 2.302, 5.099], [7.408, 1.664, 24.536], [0.482, 4.023, 20.53], [2.155, 0.521, 24.955], [9.933, 6.97, 18.677], [3.907, 1.671, 24.535], [5.957, 1.664, 20.846], [1.717, 9.985, 19.491], [2.152, 5.774, 24.963], [0.404, 2.924, 22.957], [9.155, 8.214, 24.905], [5.626, 6.786, 20.967], [5.626, 4.172, 21.333], [3.874, 2.467, 20.879], [5.659, 0.52, 24.959], [2.339, 3.898, 21.269], [1.537, 4.552, 15.551], [2.018, 10.362, 17.316], [6.715, 0.087, 19.823], [5.958, 8.748, 16.656], [0.402, 5.45, 23.149], [3.902, 6.924, 24.533], [0.632, 0.34, 15.906], [9.155, 9.582, 23.426], [4.689, 2.244, 17.392], [7.335, 7.839, 20.929], [7.113, 4.27, 19.143], [7.339, 3.17, 20.816], [4.379, 0.826, 16.047], [9.152, 5.772, 24.966], [0.404, 1.667, 24.536], [5.656, 9.585, 23.43], [3.528, 9.035, 18.975], [5.654, 5.776, 24.962], [10.36, 2.968, 18.948], [5.575, 9.437, 21.254], [9.823, 1.226, 17.3], [7.407, 0.199, 23.138], [5.654, 2.963, 24.91], [9.156, 2.959, 24.918], [2.154, 9.588, 23.427], [2.151, 8.216, 24.899], [0.404, 8.176, 22.946], [7.405, 6.921, 24.535], [0.404, 0.202, 23.14], [9.154, 4.331, 23.444], [7.414, 2.922, 22.957], [5.651, 8.217, 24.905], [8.207, 9.638, 20.789], [3.905, 8.176, 22.947], [8.252, 1.718, 19.412], [4.052, 9.721, 17.111], [3.378, 6.433, 19.887], [2.29, 9.221, 21.282], [3.947, 8.133, 20.77], [5.714, 5.647, 17.8], [7.409, 8.171, 22.949], [3.904, 5.449, 23.15], [5.104, 0.607, 18.471], [3.908, 0.202, 23.143], [5.655, 4.337, 23.44], [2.156, 2.962, 24.91], [1.495, 2.085, 15.242], [8.577, 6.684, 20.091], [4.365, 3.404, 19.176], [0.403, 6.923, 24.532], [9.117, 4.025, 21.326], [4.934, 5.343, 19.7], [9.153, 0.516, 24.956], [0.445, 8.512, 19.068], [7.407, 5.448, 23.149], [2.152, 4.335, 23.439], [3.906, 2.924, 22.953], [9.72, 1.578, 18.803], [1.793, 9.783, 14.405], [9.613, 4.16, 14.876], [7.599, 10.182, 17.893], [6.877, 4.624, 17.627], [3.738, 3.415, 14.912], [9.259, 6.975, 14.648], [8.118, 5.064, 16.944], [10.356, 7.463, 15.562], [6.315, 3.337, 16.935], [0.1, 4.382, 12.661], [7.092, 8.75, 17.724], [0.551, 5.595, 19.528], [6.386, 8.475, 19.084], [2.333, 3.317, 15.718], [10.183, 8.944, 15.929], [7.609, 8.942, 14.54], [3.441, 8.338, 15.595], [8.186, 7.769, 17.416], [10.465, 0.598, 19.665], [1.234, 7.35, 14.757], [2.833, 3.027, 17.129], [0.064, 6.561, 16.751], [2.655, 1.212, 20.169], [2.377, 8.393, 14.52]]}, "structure_after_r2SCAN": {"cell_angstrom": [10.5, 10.5, 30.0], "elements": "O O O O O Si Si O Si Si Si Si O O O O O O Si O O O Si O Si Si O Si Si O O O O O O Si O O O O Si O O O O Si Si Si O O O Si Si Si O O O O O O O Si O O O Si O O Si Si O O Hf Hf O Hf Hf O Hf O O O O O Hf O O O O Hf O O Hf Hf Hf Hf Hf O Hf O O Hf Hf O O O O O O O O Hf O O Hf O Hf O O O O O Hf O O Hf O O O O O Hf O O O O Hf O Hf O O O Hf O P O Ba O P O O O P O O P O O P O Ba O O O O O O O P", "tags": "1110001010101101001111000100110001011100111010110101001111011100011100002121211222111211111221211111222121112222222222212111111221222111211212221111111111111111111111111", "positions_angstrom": [[7.65, 0.635, 9.782], [1.294, 7.873, 9.574], [9.842, 0.306, 14.408], [3.056, 2.138, 5.156], [9.836, 2.84, 7.449], [6.588, 8.017, 8.406], [9.334, 8.113, 11.323], [6.633, 6.939, 7.202], [2.808, 8.231, 9.193], [5.746, 5.693, 6.714], [6.233, 3.691, 11.225], [9.728, 3.36, 5.895], [9.415, 9.299, 10.221], [3.682, 1.697, 12.894], [7.892, 8.933, 8.251], [2.891, 0.517, 10.828], [4.562, 0.267, 6.324], [6.863, 2.815, 7.389], [6.631, 6.784, 11.294], [1.864, 2.93, 11.031], [7.468, 2.671, 11.498], [6.39, 7.342, 9.82], [1.737, 2.535, 5.99], [1.404, 1.349, 7.066], [3.181, 6.99, 6.569], [0.711, 6.368, 9.832], [0.522, 5.616, 8.398], [4.098, 9.515, 7.19], [9.854, 0.024, 12.835], [4.304, 9.602, 12.632], [2.936, 9.624, 8.342], [5.341, 8.984, 8.079], [10.031, 4.957, 6.02], [0.492, 0.813, 12.02], [1.696, 6.51, 6.168], [1.489, 1.396, 10.874], [3.678, 8.168, 10.543], [2.923, 7.51, 13.061], [3.284, 7.019, 8.204], [5.412, 4.876, 8.075], [4.139, 0.541, 11.898], [0.618, 1.362, 9.519], [6.831, 5.197, 11.173], [1.871, 3.975, 6.758], [5.292, 3.664, 12.545], [6.883, 3.196, 5.794], [1.487, 4.274, 11.892], [3.898, 3.252, 13.274], [3.531, 8.483, 6.067], [2.818, 4.349, 12.853], [0.426, 2.668, 5.034], [4.072, 8.107, 12.088], [5.512, 3.273, 8.189], [0.095, 1.511, 8.022], [9.848, 6.739, 10.647], [7.859, 7.666, 11.904], [1.649, 5.5, 10.796], [9.992, 8.881, 12.605], [6.562, 4.777, 5.665], [5.684, 0.763, 11.422], [8.27, 0.337, 12.352], [8.637, 10.087, 9.05], [9.449, 0.382, 7.924], [4.343, 6.039, 5.989], [8.344, 2.953, 5.187], [7.274, 1.077, 11.284], [5.554, 3.129, 9.825], [5.385, 7.176, 12.256], [0.892, 5.282, 6.86], [4.426, 1.811, 5.947], [4.299, 2.592, 7.37], [5.72, 2.302, 5.099], [7.53, 0.777, 24.587], [0.595, 3.348, 20.611], [2.277, -0.366, 25.006], [10.014, 6.149, 18.562], [4.029, 0.784, 24.586], [6.063, 0.826, 20.902], [1.812, 9.136, 19.534], [2.274, 4.888, 25.014], [0.526, 2.037, 23.008], [9.277, 7.327, 24.956], [5.767, 5.954, 20.998], [5.745, 3.333, 21.389], [3.974, 1.626, 20.931], [5.781, -0.366, 25.01], [2.456, 3.077, 21.308], [1.649, 4.034, 15.764], [2.128, 9.74, 17.356], [6.826, -0.727, 19.879], [5.998, 8.039, 16.679], [0.524, 4.563, 23.199], [4.024, 6.038, 24.584], [0.798, -0.12, 15.976], [9.277, 8.695, 23.477], [4.922, 1.553, 17.449], [7.461, 7.019, 20.955], [7.248, 3.45, 19.257], [7.459, 2.324, 20.914], [4.547, 0.187, 16.075], [9.274, 4.886, 25.017], [0.526, 0.78, 24.587], [5.778, 8.698, 23.481], [3.638, 8.247, 18.981], [5.776, 4.89, 25.013], [10.55, 2.132, 19.145], [5.698, 8.584, 21.281], [9.913, 0.579, 17.372], [7.529, -0.688, 23.189], [5.776, 2.076, 24.961], [9.278, 2.072, 24.969], [2.276, 8.701, 23.478], [2.273, 7.329, 24.95], [0.526, 7.289, 22.997], [7.527, 6.034, 24.586], [0.526, -0.684, 23.191], [9.276, 3.444, 23.494], [7.536, 2.035, 23.008], [5.773, 7.33, 24.956], [8.306, 8.83, 20.834], [4.027, 7.29, 22.998], [8.382, 0.923, 19.503], [4.14, 9.066, 17.154], [3.525, 5.605, 19.894], [2.384, 8.339, 21.304], [4.061, 7.303, 20.793], [5.951, 4.869, 17.864], [7.531, 7.284, 23.0], [4.026, 4.562, 23.201], [5.208, -0.137, 18.5], [4.03, -0.684, 23.194], [5.777, 3.45, 23.491], [2.278, 2.075, 24.961], [1.728, 1.594, 15.326], [8.689, 5.926, 20.016], [4.527, 2.573, 19.243], [0.525, 6.036, 24.583], [9.224, 3.236, 21.383], [5.092, 4.523, 19.746], [9.275, -0.371, 25.007], [0.566, 7.665, 18.982], [7.528, 4.562, 23.2], [2.274, 3.448, 23.49], [4.028, 2.037, 23.004], [9.846, 0.794, 18.902], [1.871, 9.385, 14.432], [9.769, 3.785, 14.921], [7.676, 9.416, 17.903], [7.125, 3.858, 17.758], [3.847, 3.124, 14.906], [9.255, 6.659, 14.537], [8.439, 4.322, 17.22], [10.382, 7.053, 15.453], [6.604, 2.602, 16.978], [0.128, 4.199, 12.649], [7.153, 7.983, 17.722], [0.651, 4.792, 19.415], [6.503, 7.678, 19.099], [2.53, 2.846, 15.802], [10.255, 8.516, 15.901], [7.748, 8.789, 14.709], [3.483, 7.806, 15.52], [8.246, 7.04, 17.33], [10.548, -0.29, 19.663], [1.248, 6.951, 14.608], [3.149, 2.499, 17.146], [0.107, 6.054, 16.555], [2.774, 0.351, 20.236], [2.42, 7.978, 14.466]]}, "run_times": ["melt and quench of 2 cells with the learned potential PET-MAD, 64 runs (169 atoms): 2,009 to 7,471 s each on 4 vCPUs (AMD EPYC, Intel Xeon).", "r²SCAN relaxation, 128 runs (169 atoms): 152 to 1,384 s each on 16 vCPUs (AMD EPYC, Intel Xeon).", "HSE06 single point, 4 runs (169 atoms): 619 to 763 s each on 16 vCPUs (AMD EPYC)."]}